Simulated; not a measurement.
{"formula": "Pd2MnAl", "space_group": "P4/mmm", "property": "magnetocrystalline anisotropy and orbital moments", "method": {"name": "r²SCAN with spin–orbit coupling, in the projected form, by second variation, summed by tetrahedra", "program": "dft", "known_error": "On 20 ferromagnetic metals in our tests, given their measured structures and orders, it had the measured easy direction for 16 and the anisotropy constant within a factor of two for 10, but another order can reverse its sign. r²SCAN has no unique form for spins that can tilt. On 60 random magnets with small cells, in the DFT code but with smearing, older PAW data and coarser k-meshes, the spin–orbit part in its multicollinear form, which we trust less, differed from the projected form's by a median of 21%, and had the other sign for 6. In the projected form, second variation came within 10% of self-consistent runs for 56 of the 58 of those that had both."}, "notes": ["In the calculated order, spins are opposed in all of the Mn–Mn pairs at 2.89 Å and in none at 4.09 Å. The real crystal's pattern can be another.", "The anisotropy is for 0 K, and includes the dipolar energy. We haven't tested the orbital moments against measurements.", "The remaining notes are on the crystal's structure and ground state.", "r²SCAN can give a metal moments that are too large, or that the real one lacks, and can choose the wrong order."], "values": {"anisotropy_constant_MJ_per_m3": -0.91, "anisotropy_energy_meV_per_magnetic_atom": -0.33, "easy_plane_at_right_angles_to": "c", "direction_is_clear_of_the_k_point_error": true, "orbital_moments_μB": {"spins along c": {"Mn": 0.01}, "spins along a": {"Mn": 0.012}}}, "structure": {"cell": {"a": 2.89, "c": 6.944}, "sites": [["Pd", "2g", 0, 0, 0.2679], ["Mn", "1c", 0.5, 0.5, 0], ["Al", "1d", 0.5, 0.5, 0.5]], "relaxed_in": "r²SCAN", "starting_structure": "a calculated one from the Alexandria database"}, "ground_state": {"method": "r²SCAN", "program": "dft", "energy_above_hull_meV_per_atom": 5, "magnetic_order": "antiferromagnetic"}, "notes_on_the_results": {"notes": ["Spin–orbit coupling is added to the collinear state by second variation. In r²SCAN the spin moments within atomic spheres are Mn ±4.18 μB.", "The spins lie in the plane at right angles to c. Along c they cost 0.331 meV per magnetic atom more, so K = −0.91 MJ/m³, to within about 0.03 from the k-points and how they are summed.", "In meV per magnetic atom, the energy along a less that along c is made of −0.400 from spin–orbit coupling in second variation with smearing, −0.014 from removing the smearing and +0.083 from the dipolar fields between the atoms (without a sample's shape). Half the change in each element's spin–orbit energy is Pd −0.257, Mn −0.141, Al +0.003. That splits what two elements cause together equally between them, and would add up to the first part if second order were exact.", "Orbital moments are means over a site's atoms, projected on orthogonalised (Löwdin) atomic orbitals, in second variation, and positive where parallel to the atom's spin.", "The dipolar part is summed over the spin density of the run without spin–orbit coupling. It leaves out each atom's field on itself, taking an atom to be all the points that lie nearest to it.", "In its projected form, r²SCAN sees the spin density only along the direction that is being tested, so a tilt of the spins away from that direction has no exchange field.", "The finest k-mesh has 3,888 points. The directions' energies are summed on it by tetrahedra, which have no smearing but converge more slowly with the k-mesh. The density, the spin and orbital moments and the elements' shares have a Gaussian smearing of 0.1 eV. The PAW data and the cutoff, of 528 eV, are the defaults of the DFT code."]}, "run_times": {"this_property": ["r²SCAN single point (8 atoms, 486 k-points, spin-polarised): 14 s on 4 vCPUs (Intel Xeon).", "NumPy and SciPy, dipolar sum over the spin density: 3 s on 4 vCPUs (Intel Xeon).", "r²SCAN single point with force-theorem magnetic anisotropy, continued from the converged state (8 atoms, 486 k-points, 3,888-point k-mesh for the non-self-consistent bands, spin-polarised): 2.7 min on 4 vCPUs (Intel Xeon).", "Together these used 12 vCPU-minutes."]}}